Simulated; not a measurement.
{"formula": "La6Ge3SeS2", "space_group": "C2/m", "property": "Bader charges", "method": {"name": "r²SCAN+rVV10, with Bader's analysis of the density", "program": "our DFT code", "known_error": "In our tests on over 100 crystals, our DFT code's and VASP's mean charges of an element differed by 0.01 e in the median, and by about 0.3 e at most, in perchlorates, where our DFT code's match a calculation with all the electrons."}, "notes": ["A Bader charge is not an oxidation state: in a salt it's usually smaller, and in an alloy it also counts how the atoms share the space.", "Our own script averages the atoms' charges, and gives any maximum of the density on a bond between two like atoms of a non-metal or metalloid to those atoms.", "Electrons between the atoms, as in an electride, count as an atom's unless the density has a maximum there."], "caution": "The crystal's structure or ground state is in some doubt; see the notes after the results.", "values": {"mean_charges_e": {"La": 1.61, "Ge": -1.8, "Se": -1.37, "S": -1.43}, "mean_basin_volumes_Å3": {"La": 23.6, "Ge": 35.9, "Se": 33.8, "S": 31.0}}, "structure": {"cell": {"a": 18.856, "b": 4.339, "c": 8.649, "beta": 102.88}, "sites": [["La", "4i", 0.1665, 0, 0.0835], ["La", "4i", 0.1692, 0, 0.584], ["La", "4i", 0.4997, 0, 0.2436], ["Ge", "2a", 0, 0, 0], ["Ge", "4i", 0.3339, 0, 0.6678], ["Se", "2c", 0, 0, 0.5], ["S", "4i", 0.3328, 0, 0.1661]], "relaxed_in": "r²SCAN+rVV10", "starting_structure": "a calculated one from the Alexandria database"}, "ground_state": {"method": "r²SCAN+rVV10", "program": "our DFT code", "energy_above_hull_meV_per_atom": 32, "magnetic_order": "none"}, "notes_on_the_results": {"notes": ["The remaining notes are on the crystal's structure and ground state.", "The ground state's bands, in r²SCAN+rVV10, touch or overlap only slightly, and that functional can close a real gap."]}, "run_times": {"this_property": ["Our DFT code, r²SCAN+rVV10 single point with Bader charges (12 atoms, 288 k-points): 25 s on 16 vCPUs (AMD EPYC)."]}}